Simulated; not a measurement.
{"formula": "AuGa4Se7", "space_group": "Pmn2_1", "property": "band gap", "method": {"name": "HSE06, without phonons or spin–orbit coupling, but for the values that name the coupling", "program": "dft", "known_error": "In our tests HSE06 closed several narrow gaps, of up to 0.3 eV, and an optical one of 0.75 eV. A zero can also be false where the real crystal has a lower symmetry."}, "notes": ["The calculation keeps the crystal's symmetry, so it could miss a gap that needs orbitals or charges to order, or atoms to pair."], "structure": {"cell": {"a": 14.745, "b": 6.881, "c": 6.462}, "sites": [["Au", "2a", 0, 0.1532, 0], ["Ga", "4b", 0.1293, 0.6719, 0.1209], ["Ga", "4b", 0.2421, 0.8303, 0.6005], ["Se", "2a", 0, 0.8004, 0.9383], ["Se", "4b", 0.1115, 0.6592, 0.4833], ["Se", "4b", 0.1378, 0.3574, 0.9482], ["Se", "4b", 0.2361, 0.1649, 0.4781]], "relaxed_in": "r²SCAN+rVV10", "starting_structure": "a calculated one from the Alexandria database"}, "values": {"band_gap_eV": 0.0, "band_gap_with_spin_orbit_eV": 0.0}, "ground_state": {"method": "r²SCAN+rVV10", "program": "dft", "energy_above_hull_meV_per_atom": 126, "band_gap_eV": 0.0, "band_gap_with_spin_orbit_eV": 0.0, "magnetic_order": "none"}, "notes_on_the_results": {"notes": ["When HSE06 is made self-consistent with spin–orbit coupling, there is still no gap.", "The remaining notes are on the crystal's structure and ground state.", "The ground state's Fermi level lies about 0.3 eV below a gap of about 1.5 eV, with 2 holes between them for every 24 atoms."]}, "run_times": {"this_property": ["HSE06 single point with band energies (24 atoms, 18 k-points, bands at 11 k-points): 2.3 min on 32 vCPUs (Intel Xeon).", "r²SCAN+SOC single point with band energies (24 atoms, 48 k-points, with a search for the band edges over many further k-points): 87 s on 16 vCPUs (Intel Xeon).", "HSE06+SOC single point with band energies (24 atoms, 18 k-points, bands at 2 k-points): 23 min on 16 vCPUs (Intel Xeon).", "r²SCAN single point (24 atoms, 18 k-points): 32 s on 4 vCPUs (Intel Xeon).", "r²SCAN single point (24 atoms, 144 k-points): 21 s on 16 vCPUs (AMD EPYC).", "r²SCAN single point with band energies (24 atoms, 72 k-points, bands at 92 k-points): 97 s on 16 vCPUs (Intel Xeon).", "Together these used 8.4 vCPU-hours."]}}